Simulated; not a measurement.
{"formula": "C12H8N2O5", "space_group": "C2/c", "property": "band gap under pressure", "method": {"name": "r²SCAN+rVV10, from cells of slightly less and more volume with the shape and atoms relaxed, at 0 K", "program": "dft", "known_error": "In our tests of r²SCAN on nine mostly stiff crystals without moments, the gap's dE/d ln V was on average 1.0 eV from the measured one and its dE/dP 7 meV per GPa, though a soft crystal's error per GPa can be many times that."}, "notes": ["The remaining notes are on the crystal's structure and ground state.", "In a crystal of molecules, the gap in r²SCAN+rVV10 was typically 35 to 45% narrower than by G₀W₀ in our tests."], "caution": "Some of these results are doubtful; see the notes after them.", "structure": {"cell": {"a": 12.288, "b": 9.175, "c": 9.514, "beta": 92.59}, "sites": [["C", "8f", 0.0088, 0.2482, 0.0894], ["C", "8f", 0.0317, 0.3143, 0.5322], ["C", "8f", 0.0407, 0.1208, 0.3653], ["C", "8f", 0.1202, 0.2521, 0.6064], ["C", "8f", 0.1282, 0.0573, 0.4411], ["C", "8f", 0.1683, 0.1232, 0.5635], ["H", "8f", 0.0057, 0.4112, 0.9274], ["H", "8f", 0.079, 0.293, 0.1471], ["H", "8f", 0.1639, 0.0427, 0.9035], ["H", "8f", 0.2369, 0.077, 0.6237], ["O", "4e", 0, 0.0461, 0.25], ["O", "8f", 0.1333, 0.4529, 0.7505], ["O", "8f", 0.2306, 0.2636, 0.8088], ["N", "8f", 0.1641, 0.3271, 0.7299]], "relaxed_in": "r²SCAN+rVV10", "starting_structure": "a measured one from the Crystallography Open Database"}, "values": {"gap_slope_with_pressure_meV_per_GPa": null, "gap_slope_with_log_volume_eV": null, "least_direct_gap_slope_with_log_volume_eV": null, "hydrostatic_bulk_modulus_GPa": null}, "ground_state": {"method": "r²SCAN+rVV10", "program": "dft", "energy_above_hull_meV_per_atom": 482, "band_gap_eV": 2.19, "magnetic_order": "none"}, "notes_on_the_results": {"notes": ["Under pressure the cell's shape doesn't follow smoothly, so the numbers that follow may be far off, and don't count as results. With 2% less and more volume (steps of 0.02 in ln V), and the shape and atoms relaxed, the pressure changes by +0.29 and −0.24 GPa, which is a bulk modulus of 13.1 GPa. Each 1% of volume changes a by 0.31%, b by 0.32% and c by 0.39%, and the angles too. The r²SCAN+rVV10 gap changes by −42 meV when squeezed and by +38 meV when stretched, so dE/d ln V is 2.00 eV and dE/dP is −152.4 meV per GPa. The gap stays direct, so the least direct gap has nearly the same slope.", "Its elastic constants didn't settle whether the structure is mechanically stable, and these results are for it with its symmetry kept."]}, "run_times": {"this_property": ["r²SCAN+rVV10 relaxation in a fixed cell, 9 runs (54 atoms, 72 k-points): from 14 s (3 steps) to 83 s (8 steps) on 16 vCPUs, summing to 6.3 min.", "r²SCAN+rVV10 single point with band energies, 3 runs (54 atoms, 18 k-points, bands at 51 k-points): 22 to 23 s each on 16 vCPUs (Intel Xeon), summing to 67 s.", "Together these used 2.0 vCPU-hours."]}}